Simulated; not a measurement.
{"formula": "Sc4MgCu", "space_group": "P4/mmm", "property": "Bader charges", "method": {"name": "r²SCAN, with Bader's analysis of the density", "program": "our DFT code", "known_error": "In our tests on over 100 crystals, our DFT code's and VASP's mean charges of an element differed by 0.01 e in the median, and by about 0.3 e at most, in perchlorates, where our DFT code's match a calculation with all the electrons."}, "notes": ["A Bader charge is not an oxidation state: in a salt it's usually smaller, and in an alloy it also counts how the atoms share the space.", "Our own script averages the atoms' charges, and gives any maximum of the density on a bond between two like atoms of a non-metal or metalloid to those atoms.", "Electrons between the atoms, as in an electride, count as an atom's unless the density has a maximum there.", "The remaining notes are on the crystal's structure and ground state.", "r²SCAN can give a metal moments that are too large, or that the real one lacks, and can choose the wrong order."], "caution": "Some of these results are doubtful; see the notes after them.", "structure": {"cell": {"a": 3.281, "c": 12.186}, "sites": [["Sc", "2g", 0, 0, 0.3685], ["Sc", "2h", 0.5, 0.5, 0.1824], ["Mg", "1a", 0, 0, 0], ["Cu", "1d", 0.5, 0.5, 0.5]], "relaxed_in": "r²SCAN", "starting_structure": "a calculated one from the Alexandria database"}, "values": {"mean_charges_e": {"Sc": null, "Mg": -0.72, "Cu": -1.77}, "mean_basin_volumes_Å3": {"Sc": 18.0, "Mg": 27.9, "Cu": 25.5}, "electrons_outside_the_atoms_per_formula_unit": null}, "ground_state": {"method": "r²SCAN", "program": "our DFT code", "energy_above_hull_meV_per_atom": 37, "magnetic_order": "ferromagnetic", "kind_of_order_is_decided_in_this_method": false}, "notes_on_the_results": {"notes": ["The density has maxima away from the nuclei, whose 0.69 electrons per formula unit belong to no atom.", "Some are so faint that a small change of the density could remove them. Sc has +0.80 e with them and about +0.62 without, so its charge is not settled.", "The basins leave out 4% of the cell, where the density is under 0.001 electrons per bohr³ or belongs to no atom.", "The remaining notes are on the crystal's structure and ground state.", "The magnetic order is undecided, since the lowest states are too close to rank with confidence."]}, "run_times": {"this_property": ["Our DFT code, r²SCAN single point with Bader charges (6 atoms, 676 k-points, spin-polarised): 98 s on 4 vCPUs (Intel Xeon)."]}}